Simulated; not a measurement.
{"formula": "ScAlO3", "space_group": "Pnma", "property": "barrier to an ion's migration", "of": {"ion": "Sc", "charge": 3, "mechanism": "vacancy", "path": "the easiest"}, "method": {"name": "r²SCAN in a supercell, on paths from nudged elastic bands in the learned potential PET-MAD", "program": "The DFT code, with UPET 0.3.1 and ASE 3.30 for the paths"}, "notes": ["The barrier is the least energy, above the lowest form of one isolated vacancy, at which the hops that were found join into an endless path. The energy to make the vacancy, its binding to other defects, and zero-point motion are left out.", "The supercell has 80 atoms and repeats every 9.9 Å, with the crystal's lattice held. The vacancy is made by removing Sc³⁺, against a uniform background charge, so no polaron goes with it. A real vacancy may take a lower charge than that.", "The potential's own figures and the size corrections come from structures that the learned potential PET-MAD relaxed and DFT didn't. The potential was trained on r²SCAN, and has no notion of charge.", "Each energy has its own size correction, for the strain between the defect and its periodic copies, which the potential finds in a cell of 320 atoms. By a sum over point charges, the charge's interaction with its copies makes the barrier too high by about 2.0 eV divided by the static permittivity, which wasn't calculated.", "Fixed settings of the search for hops, unless a run says otherwise: BFGS relaxes the defect's forms to 0.015 eV/Å or for 150 steps, whichever comes first. Each hop is first relaxed halfway along, in up to 5 of the roomiest ways past the atoms in between. Only hops that may bear on a barrier, and a few more, get a band, by one of those ways. Another way gets one only if its middle lies below that band's top, so a lower way can be missed. A band starts with 5 to 9 images between its ends, and has springs of 1 eV/Å² and the improved tangent. FIRE moves it to 0.3 eV/Å or for 25 steps, and then, with its top image climbing and looser limits for the others, to 0.04 eV/Å or for 80 steps. A band that passes a resting place is split there. A top image that hasn't settled is then moved on its own, by BFGS. A hop is given up if its ends relax to other places, if over 0.12 eV/Å is left on its top image, or if an atom jumps over 2.2 Å between images. In a larger cell BFGS relaxes each form and saddle to 0.01 eV/Å or for 110 steps, with a saddle kept from moving along its band. Any band still running 120 minutes into the search is stopped, and so is any relaxation at 180 minutes.", "Fixed settings of DFT's correction of a hop: it takes up to 10 quasi-Newton steps, which start from the potential's force constants and move no atom over 0.2 Å. They end once the next is predicted to change the energy by under 0.02 eV, or 0.06 after the last that is allowed, and that change is added. A saddle whose first forces reach 0.15 eV/Å (rms) is also tested by a step off it, if any step is left.", "The remaining notes are on the crystal's structure and ground state.", "The gap in r²SCAN is typically 20 to 30% too narrow, by our tests."], "caution": "Some of these results are doubtful; see the notes after them.", "values": {"barrier_eV": 3.48, "path_crosses_the_crystal": "along a", "hops_calculated_in_DFT": [{"between": "two Sc sites", "length_Å": 3.74, "direction": "along ⟨101⟩", "saddle_above_the_lowest_form_eV": 3.48}, {"between": "two Sc sites", "length_Å": 3.68, "saddle_above_the_lowest_form_eV": 3.61}, {"between": "two Sc sites", "length_Å": 3.45, "direction": "along ⟨101⟩", "saddle_above_the_lowest_form_eV": 3.84}], "neighbours_of_the_moving_ion": {"at_the_limiting_saddle": "4 O at 1.87 to 2.12 Å, 2 more O at 2.67 Å and 4 Al at 2.71 to 2.75 Å", "nearest_other_atom_there": "O at 3.19 Å", "nearest_O_there_had_they_not_moved": "1.41 to 2.26 Å", "nearest_O_when_it_is_on_its_lattice_site": "6 at 2.06 to 2.31 Å"}, "size_correction_in_the_barrier_eV": -0.17, "by_the_learned_potential_alone": {"barrier_eV": 3.54, "energies_along_the_limiting_hop_without_size_correction_eV": [0.01, 0.46, 2.23, 3.7, 2.59, 1.62, 1.15, 0.5, 0.0], "limiting_hop_bows_by_Å": 0.5}}, "structure": {"cell": {"a": 5.223, "b": 7.211, "c": 4.929}, "sites": [["Sc", "4c", 0.0695, 0.25, 0.4784], ["Al", "4a", 0, 0, 0], ["O", "4c", 0.4555, 0.25, 0.6208], ["O", "8d", 0.1947, 0.5617, 0.6915]], "relaxed_in": "r²SCAN", "starting_structure": "a measured one from the Crystallography Open Database"}, "ground_state": {"method": "r²SCAN", "program": "dft", "energy_above_hull_meV_per_atom": 15, "magnetic_order": "none"}, "notes_on_the_results": {"notes": ["On the potential's vacancy and saddle, r²SCAN found forces of 0.36 eV/Å (rms). Relaxing them in r²SCAN moved atoms by up to 0.08 Å. That took 3 steps for the vacancy and 2 steps for the saddle.", "Joining hops into one network in all three directions takes 3.61 eV, by a calculation that rests partly on structures which only the potential relaxed.", "The potential's own barrier is rough, as any over 3 eV is, since a potential learns few cells that are so squeezed.", "In the supercell the potential has 3.70 eV for the saddle that limits its own easiest path, and on the same structures, with no atom moved, a second potential, PET-OMat, has 3.79 eV.", "The search follows a limited number of forms and hops, and can miss a lower path. Of 6 candidate hops, 3 were followed to a saddle."]}, "run_times": {"this_property": ["The learned potential PET-MAD, relaxations and nudged elastic bands for a vacancy's hops, then single points of the smaller cell in PET-OMat (79 atoms, at least 3 paths, minima and saddles relaxed again with 319 atoms): 6.5 min on 16 vCPUs (AMD EPYC).", "The learned potential PET-MAD, finite-difference Hessian to precondition DFT's steps, 4 runs (79 atoms): 83 s to 2.0 min each on 4 vCPUs (AMD EPYC), summing to 6.9 min.", "r²SCAN single point, 14 runs (79 atoms, 1 k-point, charged cell): 13 to 18 s each on 4 vCPUs (AMD EPYC), summing to 3.6 min.", "Together these used 2.4 vCPU-hours."]}}